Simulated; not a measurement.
{"film": "amorphous Sn–Zn oxide (Sn:Zn = 1:2)", "atoms_in_a_cell": {"Sn": 22, "Zn": 44, "O": 88}, "method": "Plane-wave PAW calculations in our DFT code, on periodic amorphous cells of 52 to 72 metal atoms, which a learned potential quenched and r²SCAN relaxed. The other methods are single points there, and the nuclei are at rest. DD-PBE0 has 1/ε∞ of exact exchange, and HISS is a double range-separated hybrid. DD-RSH-CAM has Thomas and Fermi's range here, counting any filled outer d shells, which isn't fitted to ε(q) as the published method's is. In the gaps that share is 0.269 and that range 1.29 Å⁻¹, while for ε∞ DD-PBE0's share is 1.11 over r²SCAN's ε∞ of the cell. The structures are from the one k-point (¼, ¼, ¼), and the levels and masses from a 2×2×2 mesh that includes Γ. Permittivities are by perturbation theory, with the field on a shifted 2×2×2 mesh in r²SCAN, and at that one k-point in DD-PBE0, which lowered a hybrid's ε∞ by 1% in a cell of InGaZnO₄. The middle of the smooth cutoff is at 540 eV, or 510 in the hybrids and 570 in TASK, and the ageing's trials were at 330.", "film's_making": "The film is modelled by 6 cubic and periodic cells of 154 atoms, with no surface and no hydrogen of their own. They're fully oxidised (Sn at +4, Zn at +2), so no cation dopes them, and they have no carriers. A learned potential cooled each from a melt, at 30 K/ps from 1,900 to 700 K, at no pressure. Its cations began mixed at random, and cells so small can't show whether they would separate. 1 more of this film's cells was dropped for beginning to crystallise. r²SCAN relaxed the cells to zero pressure, though a cube keeps a shear stress, mostly of 1 to 2 GPa, and aged them: it put a vacancy (neutral, and +2) or a proton at each O, or a hydride beside each metal atom, relaxed, undid that and relaxed again, and kept forms that were over 0.04 eV lower with no O–O or metal–metal bond. A wider search can still find lower ones. A sputtered or ALD film isn't made so, and its structure may differ.", "definitions": "The gap is from the highest filled level to the lowest empty one. The former is a localised tail state, so it isn't a Tauc gap. An edge's zero is the electrostatic potential within 0.5 Å of the O nuclei, less the free atom's, as a mean. It depends on the PAW datasets, so only changes between films in one method mean anything. Those aren't band offsets, since the zero moves with O's neighbours, as a core level does. The mass is the mean of three at the conduction band's minimum, with no carriers. The ions' part is harmonic and at fixed strain, and one soft mode can raise it greatly, so a film's is its cells' median. A metal atom is bonded to each O within 2.6 Å for Sn and 2.5 Å for Zn. The number of atoms that a state is spread over is the inverse of the sum of their shares' squares. Bragg strength is the mean of the three largest |⟨exp(ik·r)⟩|², and crystal-like atoms are counted by Steinhardt's q₆, each for the more ordered of the cations and the anions. A cell that passed 0.35 or 25% was dropped.", "known_errors": "The following tests are of the same methods in amorphous In–Ga–Zn oxides, and not in this film. In one cell of InGaZnO₄, Γ alone gave gaps within 0.05 eV (1.1%) of this mesh's in r²SCAN, TASK, HSE06, PBE0, DD-RSH-CAM and G₀W₀, and finer meshes raised r²SCAN's ε∞ by 0.4%. G₀W₀'s gap there, at Γ, was 21% wider from HSE06 than from r²SCAN. Before any ageing, eight cells of InGaZnO₄ that were three times as large had mean gaps at Γ 11 ± 4% narrower in r²SCAN and 7 ± 2% in HSE06 than eight of 168 atoms (with standard errors). So the gap isn't converged in size, probably since a larger cell holds a deeper tail state. In r²SCAN those cells were 1.3 ± 0.8% denser, and their mean bonds 0.1 to 0.2% longer. For ten cells drawn at random across the films, r²SCAN in VASP (at 600 eV, with its own PAW datasets) gave gaps at Γ 1.2 to 2.7% narrower than our DFT code's, and pressures of 0.8 to 1.1 GPa, which our DFT code's stiffnesses turn into 0.8 to 1.2% more volume. With harder datasets, at 750 eV and Γ alone, one of them had −0.6 GPa.", "lab_check": "Measured amorphous oxides with Sn, Si or Mg were compared with the nearest of our films, or with a mean of two. Films with W, Al, Hf or any other added cation weren't checked, nor were any masses, edges or permittivities. Four densities, of In–Si and In–Sn oxides, were 7.2% off in r²SCAN (root mean square), and their changes by 60% of the measured ones, which misses our bars of 5 and 50%. In–Si's three were 5 to 9% too high and In–Sn's 4% too low, but they were measured in different ways. With no bar set, ours were 16 and 21% denser than an ALD Sn–Zn oxide and SnO₂ from solution. The peaks of nine In–O, Sn–O and Zn–O bond lengths were 0.8% off (root mean square), within our bar of 2%. Against six measured gaps of oxides with Sn or Mg, HSE06's were 17 to 45% too narrow (31% on average), which misses our bar of 15%, r²SCAN's 63% and TASK's 36%, while DD-RSH-CAM's were on average 18% too wide. HISS's and DD-PBE0's were 12 and 15% off, either way (root mean squares). No method gave the changes from film to film better than guessing none, though the papers' ways of reading a gap differ by about as much as their films do. A measured gap is an extrapolated onset, which leaves out the tail states that set these.", "network_in_r²SCAN": {"percent_of_atoms_by_their_number_of_bonds": {"Sn": {"4": 2, "5": 23, "6": 74}, "Zn": {"3": 4, "4": 69, "5": 27, "6": 0}, "O": {"2": 1, "3": 44, "4": 54, "5": 1}}, "bonds'_quartiles_Å": {"Sn–O": [2.022, 2.065, 2.114], "Zn–O": [1.945, 1.992, 2.059]}, "percent_of_linked_polyhedra_that_share": {"a corner": 80, "an edge": 20, "a face": 0}, "radius_of_a_cell's_widest_void_to_the_nuclei_Å": 2.5, "Bragg_strength": 0.21, "percent_of_crystal-like_atoms": 7, "mean_Bader_charges_e": {"Sn": 2.53, "Zn": 1.32, "O": -1.29}}, "edge_states_in_HSE06": {"highest_filled": {"atoms_that_it_is_spread_over": 11, "percent_on": {"Sn": 1, "Zn": 15, "O": 84}}, "lowest_empty": {"atoms_that_it_is_spread_over": 139, "percent_on": {"Sn": 21, "Zn": 29, "O": 50}}}, "warnings_on_these_values": ["permittivities: soft_polar_mode (in 5 of 6 cells)", "DD-PBE0's ε∞: coarse_field_mesh (in 6 of 6 cells)"], "values": {"gap, in eV": {"mean": {"r²SCAN": 1.25, "TASK": 2.13, "HSE06": 2.37, "HISS": 3.3, "DD-PBE0": 3.26, "DD-RSH-CAM": 4.09}, "standard_deviation_over_cells": {"r²SCAN": 0.12, "TASK": 0.13, "HSE06": 0.12, "HISS": 0.12, "DD-PBE0": 0.12, "DD-RSH-CAM": 0.12}}, "valence edge against a reference at the O atoms, in eV": {"mean": {"r²SCAN": -10.05, "TASK": -10.53, "HSE06": -10.89, "HISS": -11.91, "DD-PBE0": -11.44, "DD-RSH-CAM": -12.28}, "standard_deviation_over_cells": {"r²SCAN": 0.08, "TASK": 0.1, "HSE06": 0.08, "HISS": 0.08, "DD-PBE0": 0.08, "DD-RSH-CAM": 0.08}}, "conduction edge against a reference at the O atoms, in eV": {"mean": {"r²SCAN": -8.8, "TASK": -8.4, "HSE06": -8.52, "HISS": -8.61, "DD-PBE0": -8.19, "DD-RSH-CAM": -8.19}, "standard_deviation_over_cells": {"r²SCAN": 0.05, "TASK": 0.06, "HSE06": 0.05, "HISS": 0.06, "DD-PBE0": 0.06, "DD-RSH-CAM": 0.06}}, "electron's effective mass, in m₀": {"mean": {"r²SCAN": 0.227, "TASK": 0.283, "HSE06": 0.255}, "standard_deviation_over_cells": {"r²SCAN": 0.008, "TASK": 0.013, "HSE06": 0.01}}, "optical permittivity ε∞": {"mean": {"r²SCAN": 4.22, "DD-PBE0": 3.72}, "standard_deviation_over_cells": {"r²SCAN": 0.08, "DD-PBE0": 0.09}}, "ions' part of the static permittivity": {"median": {"r²SCAN": 10.8}, "standard_deviation_over_cells": {"r²SCAN": 1.9}}, "density, in g/cm³": {"mean": {"r²SCAN": 5.98}, "standard_deviation_over_cells": {"r²SCAN": 0.15}}, "mean Sn–O bond, in Å": {"mean": {"r²SCAN": 2.078}, "standard_deviation_over_cells": {"r²SCAN": 0.01}}, "mean Zn–O bond, in Å": {"mean": {"r²SCAN": 2.019}, "standard_deviation_over_cells": {"r²SCAN": 0.017}}, "mean number of bonds of Sn": {"mean": {"r²SCAN": 5.72}, "standard_deviation_over_cells": {"r²SCAN": 0.19}}, "mean number of bonds of Zn": {"mean": {"r²SCAN": 4.24}, "standard_deviation_over_cells": {"r²SCAN": 0.13}}, "mean number of bonds of O": {"mean": {"r²SCAN": 3.55}, "standard_deviation_over_cells": {"r²SCAN": 0.11}}}, "ageing_in_r²SCAN": {"trials": 5580, "distinct_lower_forms_found,_summed_over_their_rounds": 65, "lower_forms_taken": 19, "each_cell's_fall_in_energy_eV": [0.21, 0.0, 0.0, 2.41, 0.97, 0.64], "like_trials_afterwards_at_random_sites": 144, "falls_of_over_0.04_eV_in_those": []}, "note_on_the_runs": "A run of the ageing, or of its test, holds up to about 50 relaxations, of which only the longest gives the steps and atoms below. A figure in a warning there is one run's.", "run_times": ["anneals by molecular dynamics, and relaxations with a learned potential, and not DFT, 3 runs (154 atoms): 71 to 653 s each on one shared H100.", "r²SCAN relaxation of the atoms and the volume, in our DFT code, 22 runs (154 atoms): 26 to 195 s each on 16 vCPUs (AMD EPYC, Intel Xeon).", "rough r²SCAN relaxations that age the cell, in our DFT code, 1866 runs (153 to 155 atoms): 72 to 2,701 s each on 8 vCPUs (AMD EPYC, Intel Xeon).", "r²SCAN relaxations of the ageing's lower forms, in our DFT code, 16 runs (154 atoms): 29 to 562 s each on 16 vCPUs (AMD EPYC, Intel Xeon).", "permittivities by perturbation theory, in r²SCAN and then DD-PBE0, in our DFT code, 6 runs (154 atoms): 70 to 73 s each on one H100.", "single points in r²SCAN, TASK, HSE06, HISS, DD-PBE0, DD-RSH-CAM, with the search for lower states, in our DFT code, 6 runs (154 atoms): 148 to 185 s each on one H100.", "effective masses by perturbation theory, in r²SCAN, TASK and HSE06, in our DFT code, 6 runs (154 atoms): 21 to 27 s each on one H100.", "r²SCAN relaxations that test the cell's ageing, in our DFT code, 6 runs (153 to 155 atoms): 1,288 to 3,361 s each on 16 vCPUs (AMD EPYC, Intel Xeon)."]}